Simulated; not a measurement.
{"kind": "a ferroelectric domain wall's energy and its barrier to moving", "material": "ZrO₂", "phase": "the polar orthorhombic phase (Pca2₁), with its long axis a, its polar and spacer layers of oxygen stacked along b, and its polar axis c. Its non-polar parent is taken as the cubic fluorite", "condition": "a bulk crystal strained across its polar axis, by −1.5% along a and 0% along b, with c relaxed, as in a film", "wall": "180° wall on (100), with the tetragonal pattern reversed and the polar layers in register", "domains": "B is A under the operation (a,b,−c) about a cation's site of the cubic fluorite. The tetragonal pattern is the oxygen columns' alternating shift along a.", "route": "As the wall moves, the threefold oxygens pass through the cations' plane, into the next tetrahedron along c.", "method": "Plane-wave PAW DFT at 0 K, with no applied field and no zero-point energy, in our DFT code, whose builds are named with the runs below. The main method is r²SCAN+rVV10, on whose forces the structures were relaxed. The periodic cell has 120 sites and two walls, and is 52 Å long. Its first two vectors are the single domain's, and its third was free, under that domain's own stress, so that the energies are enthalpies. The two domains were joined at a plane and relaxed, from 1 start. The learned potential PET-MAD then relaxed 15 shaken or shifted copies of one wall, and DFT tried 3 of the other forms that it found. The step is a climbing elastic band of 7 images, on which one wall moves by 2.60 Å to its next like place, everywhere at once. PET-MAD relaxed 4 starting paths, and DFT 1 of them, with steps that the potential proposed. For those starts and steps, a rough term for long-range electric fields was added to the potential. All that was done again in r²SCAN and PBEsol, each from its own relaxed crystal. The values in LDA and HSE06 are single points on the main method's structures, stretched to each one's own lattice, which tend to agree better than separate relaxations would. Our DFT code's energies are on a 4×4×1 k-mesh through Γ, where the relaxations had it shifted, at a cutoff of 540 eV (510 in HSE06). Its search for lower electronic states was on for each of those points, which were closed shells, without spin. A real wall moves far more easily, by small nuclei and with the help of heat.", "numerical_checks": "In a few early wurtzites and PbTiO₃, VASP's wall energies and barriers on the same structures lay within 3% of these. In 19 walls a search three times as wide changed no energy by over 0.1%, and lowered no barrier by over 3.4 mJ/m² (7%). In short cells of 17 wurtzites and PbTiO₃ the RPA's wall energies lay 3 to 14% over r²SCAN's, and its barriers within 9%. In AgI, CuI and CuBr its energies were 25 to 290% higher, and its barriers up to 41%. In nine fluorites its energies lay within 3%, but for the Pbca wall's, which were about 10 mJ/m² (35 to 71%) lower, and its barriers were up to 54% higher. In longer cells GaN's values moved by under 1%, and the energy and barrier of PbTiO₃'s 90° wall by 1.5 and 11%.", "series": ["The 180° wall on (100), with the tetragonal pattern reversed and the polar layers in register, moving so that the threefold oxygens pass through the cations' plane, into the next tetrahedron along c, in bulk ZrO₂ that is strained across its polar axis, changing the strain along a"], "lab_check": "No measured wall energy, barrier or binding energy was found for HfO₂ or ZrO₂, so these values are unchecked. Of the first twelve 180° walls calculated in Hf₀.₅Zr₀.₅O₂, the main method's lowest is the one that is locally Pbca, which is the one that has been imaged (PMC8814215). That is a weak test, since earlier calculations agree. A preprint's line scans find more La at two of HfO₂'s walls than in the domains (arXiv:2603.15041), and our mark, set beforehand, was that La paired with a vacancy binds by over 0.05 eV at more than half of the walls. It does so at four of the six that were calculated, one of them by only 0.07 eV, and the other two give no binding, since the vacancy hops. That too is weak, as it tests only a sign, and our rule for telling a hop was settled after those runs.", "wall_energy_mJ_per_m2": {"r²SCAN+rVV10": 203.2, "r²SCAN": 224.7, "PBEsol": 203.5, "LDA": 205.4, "HSE06": 253.8}, "energy_of_the_higher_form_that_the_plain_join_relaxed_to_mJ_per_m2": {"r²SCAN+rVV10": 223.3, "LDA": 232.7, "HSE06": 266.9}, "barrier_to_one_step_mJ_per_m2": {"r²SCAN+rVV10": 28.0, "r²SCAN": 25.0, "PBEsol": 31.6, "LDA": 39.2, "HSE06": 27.8}, "agreement": "The methods agree on the sign of the wall's energy, and span 20% of the largest value. The methods agree on the sign of the barrier, and span 36% of the largest value.", "frame": "The wall lies in the xy plane, with the domain A above it and B below, and a step moves it upwards, so that B grows. From the non-polar parent, A's cations are shifted against its anions towards +x, and B's towards −x, and at a 90° wall both towards +z as well. A row is a line of atoms along x.", "in_r²SCAN+rVV10": {"single_domain": {"lattice_Å": {"a": 5.192, "b": 5.06, "c": 5.107}, "tensile_stress_GPa": {"a": -5.4, "b": -1.8, "c": 0.0}, "change_of_polarisation_as_the_wall_passes_by_Berry_phases_µC_per_cm2": 131.9}, "expansion_across_the_wall_pm": -6, "offset_of_A's_cation_lattice_from_B's_along_x_and_y_pm": [-17, 0], "rows_across_the_wall": {"columns": "element, height above the wall (Å), shift along x (Å) from the middle of its four cations in the cubic parent", "rows": ["O -7.8 0.584", "O -7.8 0.008", "O -5.2 0.597", "O -5.2 0.005", "O -2.6 0.658", "O -2.6 -0.013", "O 0.0 1.276", "O 0.0 0.000", "O 2.6 -0.658", "O 2.6 0.013", "O 5.2 -0.597", "O 5.2 -0.005", "O 7.8 -0.584", "O 7.8 -0.008"]}, "bonds_and_charges": {"about": "An ion's neighbours are the counter-ions within 1.27 times the mean of its three shortest bonds.", "in_a_domain": {"Zr": {"ions_by_number_of_neighbours": {"7": 4}, "shortest_mean_longest_bond_Å": [2.034, 2.153, 2.245], "least_and_most_Bader_charge": [2.69, 2.69]}, "O": {"least_and_most_Bader_charge": [-1.35, -1.34]}}, "within_2.9_Å_of_the_wall": {"O": {"least_and_most_Bader_charge": [-1.36, -1.32]}, "Zr": {"ions_by_number_of_neighbours": {"7": 4}, "shortest_mean_longest_bond_Å": [2.021, 2.164, 2.356], "least_and_most_Bader_charge": [2.68, 2.68]}}, "the_same_at_the_top_of_the_step": {"Zr": {"ions_by_number_of_neighbours": {"6": 1, "7": 3}, "shortest_mean_longest_bond_Å": [2.006, 2.155, 2.337], "least_and_most_Bader_charge": [2.68, 2.69]}, "O": {"least_and_most_Bader_charge": [-1.35, -1.32]}}}, "step": {"wall's_area_in_the_cell_Å2": 25.8, "images'_energies_meV": [0, 15, 37, 45, 40, 45, 38, 15, 0], "share_of_the_step's_dipole_by_formal_charges": [0.0, 0.12, 0.22, 0.32, 0.5, 0.68, 0.78, 0.89, 1.0], "furthest_move": "O, by 0.74 Å", "order": "The cell's 2 moving rows go partly out of step.", "field_that_would_tilt_every_image_below_the_start_to_first_order_MV_per_cm": 3.0}}, "in_r²SCAN": {"lattice_Å": {"a": 5.207, "b": 5.072, "c": 5.12}, "tensile_stress_GPa": {"a": -5.2, "b": -1.7, "c": 0.0}, "change_of_polarisation_as_the_wall_passes_by_Berry_phases_µC_per_cm2": 134.2}, "in_PBEsol": {"lattice_Å": {"a": 5.178, "b": 5.05, "c": 5.095}, "tensile_stress_GPa": {"a": -5.3, "b": -1.7, "c": 0.0}, "change_of_polarisation_as_the_wall_passes_by_Berry_phases_µC_per_cm2": 132.0}, "band_edges": {"about": "On the k-mesh, with the potentials lined up in the middles of the domains.", "r²SCAN+rVV10": {"gap_of_a_single_domain_eV": 4.416, "gap_of_the_cell_with_walls_eV": 4.183, "shifts_of_its_valence_and_conduction_edges_eV": [0.14, -0.1]}, "HSE06": {"gap_of_a_single_domain_eV": 5.547, "gap_of_the_cell_with_walls_eV": 5.314, "shifts_of_its_valence_and_conduction_edges_eV": [0.13, -0.1]}}, "structure_in_r²SCAN+rVV10": {"about": "The atoms within 5.5 Å of the plane where the domains were joined, in Å.", "cell": [[5.107, 0.0, 0.0], [0.0, 5.06, 0.0], [-0.072, -0.081, 51.821]], "atoms": ["Zr 0.101 -0.095 -5.006", "Zr 2.647 2.618 -5.324", "O 1.365 3.564 -3.834", "O 3.921 3.615 -3.940", "O -0.476 0.841 -3.159", "O 1.997 0.860 -4.519", "Zr 0.125 2.632 -2.432", "Zr 2.644 -0.081 -2.740", "O 1.280 4.208 -1.296", "O 3.834 3.865 -1.296", "O 0.274 1.780 -0.552", "O 2.286 1.781 -2.040", "Zr -0.084 -0.081 0.149", "Zr 2.435 2.632 -0.160", "O 1.196 3.564 1.242", "O 3.747 3.615 1.348", "O 0.563 0.860 1.927", "O 3.036 0.841 0.567", "Zr -0.086 2.618 2.733", "Zr 2.459 -0.096 2.414", "O 1.185 3.998 3.807", "O 3.736 3.990 3.946", "O 0.599 1.636 4.495", "O 3.139 1.641 3.219", "Zr -0.083 -0.092 5.327", "Zr 2.466 2.615 5.007"]}, "run_times": ["r²SCAN+rVV10 relaxation of the unit cell in our DFT code, with starts or steps proposed by the learned potential PET-MAD, and its Berry phases, 2 runs (12 atoms): 42 to 160 s each on 8 vCPUs (AMD EPYC, Intel Xeon).", "r²SCAN+rVV10 relaxations and elastic bands of a clean wall in our DFT code, with starts or steps proposed by the learned potential PET-MAD and a rough term for long-range fields (120 atoms): 2,580 s on 16 vCPUs (Intel Xeon).", "r²SCAN+rVV10 single points in our DFT code, with a search for lower electronic states (120 atoms): 1,187 s on 16 vCPUs (Intel Xeon).", "LDA relaxation of the unit cell in our DFT code, with starts or steps proposed by the learned potential PET-MAD, and its Berry phases, 2 runs (12 atoms): 42 to 61 s each on 8 vCPUs (AMD EPYC).", "LDA single points in our DFT code, with a search for lower electronic states (120 atoms): 349 s on 16 vCPUs (Intel Xeon).", "HSE06 relaxation of the unit cell in our DFT code, with starts or steps proposed by the learned potential PET-MAD, 2 runs (12 atoms): 51 to 164 s each on 8 vCPUs (AMD EPYC, Intel Xeon).", "HSE06 single points in our DFT code, with a search for lower electronic states (120 atoms): 3,773 s on 32 vCPUs (Intel Xeon).", "r²SCAN relaxation of the unit cell in our DFT code, with starts or steps proposed by the learned potential PET-MAD, and its Berry phases, 2 runs (12 atoms): 49 to 320 s each on 8 vCPUs (AMD EPYC, Intel Xeon).", "r²SCAN relaxations and elastic bands of a clean wall in our DFT code, with starts or steps proposed by the learned potential PET-MAD and a rough term for long-range fields (120 atoms): 3,233 s on 16 vCPUs (Intel Xeon).", "r²SCAN single points in our DFT code, with a search for lower electronic states (120 atoms): 1,030 s on 16 vCPUs (Intel Xeon).", "PBEsol relaxation of the unit cell in our DFT code, with starts or steps proposed by the learned potential PET-MAD, and its Berry phases, 2 runs (12 atoms): 39 to 51 s each on 8 vCPUs (AMD EPYC).", "PBEsol relaxations and elastic bands of a clean wall in our DFT code, with starts or steps proposed by the learned potential PET-MAD and a rough term for long-range fields (120 atoms): 2,664 s on 16 vCPUs (Intel Xeon).", "PBEsol single points in our DFT code, with a search for lower electronic states (120 atoms): 216 s on 16 vCPUs (Intel Xeon)."]}